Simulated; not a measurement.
{"material": "amorphous SiO₂/largely crystalline HfO₂ with an oxide layer of V", "family": "dipole layers between amorphous silica and largely crystalline hafnia", "design": {"dopant": "V", "codopant": null, "share": 50}, "added_cations_1e14_per_cm2": {"V": 7.26}, "method": "Learned potentials made this structure. NEP89 quenched the two films, and PET-MAD relaxed them, and then, with every mass set to 25 u, melted the middle of the stack at 5000 K, held it at 3200 K for 4.5 ps, cooled it to 1400 K in 9 ps and then to 100 K, and relaxed it. r²SCAN at 500 eV (PAW, Γ point, dipole correction) then relaxed it for up to 12 steps, towards 0.12 eV/Å. Atoms tagged 0 stayed where the potentials put them, and those tagged 2 moved as one body. The undoped stacks' and crystalline oxides' values were calculated beforehand in the DFT code, with the same PAW files. A threshold shift is the vacuum step of a blank, which is the same stack with a layer of HfO₂, less this stack's.", "check_against_measurements": "This method missed its check: for six elements, differences between mean shifts were 0.32 V off, where 0.25 was allowed and predicting no change gives 0.44. That supports a large change's direction, and not its size. The other quantities are unchecked. No measured shift was compared for V.", "limits": "There is no silicon channel, gate metal or fixed charge, and the layer was put at the interface by hand. The potentials have no explicit long-range electrostatics. PET-MAD's energies favour large dipoles more than r²SCAN's do, so it probably exaggerates differences between layers. The slab's free faces can set its gap. The melt's height is fixed by an assumed volume for each oxide, which the added thickness mostly repeats.", "note": "This is one small glass. Its step scatters from glass to glass by 0.6 to 1.2 V, depending on the layer, so only the mean of many is a prediction. A state's shares are as the DFT code divides it among the atoms, and another division would give other shares.", "zero_of_the_shifts": "The blank only adds HfO₂ to HfO₂, which should shift nothing, yet its vacuum step lies 0.26 ± 0.05 V from that of the stack with no layer, for an unknown cause. So the zero of these shifts is unsure by about that much, and those from the blank were mostly more negative than the measured ones.", "threshold_shift_of_all_cells_V": {"mean": -0.254, "standard_error": 0.067, "cells": 125, "mean_from_the_stack_with_no_layer": 0.003}, "r2SCAN": {"vacuum_step_hafnia_less_silica_eV": -1.09, "slab_gap_eV": 2.004, "highest_filled_state_shares": {"O": 0.94, "Si": 0.0, "Hf": 0.05, "V": 0.0}, "lowest_empty_state_shares": {"O": 0.29, "Si": 0.02, "Hf": 0.01, "V": 0.68}, "threshold_shift_V": -0.838, "largest_force_left_eV_per_angstrom": 0.114, "dopants": {"V": {"effective_coordination_number": 3.87, "oxygen_bond_angstrom": 1.722, "share_of_its_oxygens_on_Si": 0.23, "share_of_its_oxygens_on_Hf": 0.6}}, "Si_O_Si_bridges": 45, "oxygens_on_one_Si": 7, "O_O_bonds": 0}, "structure_from_the_learned_potentials": {"cell_angstrom": [10.5, 10.5, 30.0], "elements": "O O O O Si O O Si Si Si O O Si O O O O Si Si O O O O O Si Si O Si O O O O O Si Si Si O Si Si Si Si O O O O O O Si O O O O O O O O O O Si Si Si O O Si O O Si O O O Si O O O O O Hf O O Hf O O O O Hf O O O O O O O Hf O Hf O Hf O O Hf O O Hf Hf Hf Hf O Hf Hf O O Hf O O Hf O O O O O O Hf Hf O Hf O O O O O Hf Hf Hf O O Hf O Hf O O Hf O O O O O O O O O O O O O V V V O O O O V O V O O O V O V V O", "tags": "1011010000011000100100010110010101111111100011011001010111101110100100012111122221221221111122111222111211122112121221212111211212122222122112221111111111111111111111111111", "positions_angstrom": [[1.1, 9.478, 12.525], [8.428, 9.501, 7.454], [1.17, 2.704, 9.693], [0.38, 6.677, 12.526], [6.46, 1.243, 5.977], [9.731, 5.48, 10.191], [7.334, 5.438, 5.694], [0.918, 10.482, 6.492], [5.293, 10.36, 8.222], [8.407, 6.592, 6.153], [3.147, 2.494, 6.061], [8.989, 4.92, 12.678], [7.481, 8.164, 11.264], [2.041, 4.934, 6.031], [6.105, 4.55, 7.944], [6.341, 0.931, 7.57], [5.156, 10.359, 9.815], [0.314, 2.493, 8.304], [7.405, 8.448, 8.15], [1.971, 9.908, 10.108], [0.814, 1.424, 7.214], [8.409, 8.034, 5.322], [5.873, 8.886, 7.761], [4.56, 5.303, 10.052], [0.693, 5.272, 6.898], [5.285, 10.375, 11.434], [5.788, 1.398, 11.875], [3.574, 0.929, 6.106], [9.287, 2.164, 8.697], [5.362, 2.786, 9.746], [3.861, 0.274, 7.581], [3.786, 10.119, 12.032], [2.281, 0.068, 5.594], [0.664, 9.371, 9.304], [4.259, 5.561, 13.556], [0.057, 5.086, 13.028], [7.436, 6.516, 11.282], [0.656, 6.291, 9.705], [9.143, 1.222, 10.01], [8.377, 5.165, 11.186], [2.224, 10.36, 11.658], [7.872, 6.982, 7.645], [10.147, 10.115, 5.543], [5.003, 0.852, 5.308], [6.294, 9.126, 11.861], [0.319, 7.881, 9.851], [0.218, 3.897, 7.563], [6.557, 2.383, 10.774], [1.895, 1.436, 11.837], [9.927, 5.966, 6.128], [1.153, 6.205, 8.126], [4.017, 6.72, 12.305], [7.592, 0.254, 5.317], [1.417, 10.332, 16.522], [3.555, 4.084, 8.071], [7.567, 1.209, 10.248], [3.615, 4.444, 12.397], [7.436, 3.808, 10.943], [0.841, 2.537, 11.309], [6.264, 4.364, 6.312], [3.472, 5.589, 11.231], [9.91, 10.325, 9.729], [1.994, 5.861, 10.551], [4.898, 4.13, 8.985], [9.83, 1.918, 11.317], [6.743, 2.852, 5.863], [3.355, 4.049, 6.446], [0.829, 3.893, 12.224], [0.94, 9.397, 7.696], [4.732, 4.597, 5.757], [8.635, 9.6, 5.845], [7.609, 8.565, 9.723], [4.568, 9.47, 22.877], [8.387, 7.66, 21.043], [1.936, 7.951, 14.688], [3.266, 4.197, 21.053], [7.258, 2.637, 20.586], [7.337, 0.724, 24.637], [2.039, 9.468, 22.671], [0.797, 2.471, 24.259], [7.337, 7.726, 24.648], [5.914, 4.231, 20.854], [7.337, 4.219, 24.643], [4.894, 4.224, 24.685], [2.722, 8.784, 16.535], [4.893, 7.718, 24.688], [4.572, 2.473, 22.872], [10.49, 9.182, 20.136], [0.916, 0.95, 19.777], [0.374, 5.264, 14.606], [2.968, 7.748, 20.924], [6.426, 5.351, 16.299], [6.042, 2.471, 24.266], [9.815, 9.47, 22.88], [4.574, 4.215, 19.314], [3.068, 5.536, 14.733], [4.697, 0.947, 19.397], [4.895, 0.723, 24.688], [7.288, 5.979, 22.688], [6.04, 9.47, 24.269], [8.893, 8.58, 12.022], [4.573, 7.64, 17.083], [9.516, 0.303, 19.418], [0.792, 5.971, 24.262], [1.92, 2.524, 20.545], [1.933, 9.511, 20.401], [3.145, 5.81, 19.098], [3.454, 7.721, 23.157], [6.036, 5.972, 24.269], [0.779, 4.065, 20.298], [8.065, 9.342, 19.214], [8.701, 7.722, 23.17], [3.218, 0.604, 20.95], [7.287, 9.472, 22.684], [7.145, 5.925, 20.546], [4.571, 5.973, 22.869], [10.149, 4.225, 24.69], [8.408, 4.282, 21.057], [2.09, 7.724, 24.635], [8.619, 0.889, 21.047], [9.817, 5.974, 22.876], [1.774, 5.752, 20.536], [6.761, 9.292, 20.689], [3.31, 2.501, 19.112], [3.457, 4.222, 23.154], [10.251, 2.548, 16.558], [5.905, 2.574, 19.027], [2.044, 2.473, 22.671], [5.781, 7.515, 20.848], [2.09, 4.218, 24.628], [4.396, 7.506, 19.249], [3.459, 0.721, 23.154], [8.705, 4.223, 23.169], [10.15, 0.722, 24.688], [9.82, 2.475, 22.876], [0.795, 9.468, 24.261], [8.723, 2.46, 18.937], [8.707, 0.722, 23.166], [2.09, 0.719, 24.625], [5.269, 4.359, 14.256], [8.687, 9.3, 16.036], [2.041, 5.977, 22.675], [10.148, 7.719, 24.692], [7.292, 2.477, 22.682], [4.546, 3.849, 16.966], [4.928, 0.573, 17.419], [9.738, 8.24, 14.481], [5.244, 6.774, 14.434], [6.903, 10.282, 15.631], [5.271, 1.952, 15.156], [8.328, 6.414, 18.881], [4.064, 9.76, 15.329], [9.708, 0.252, 14.92], [7.315, 7.803, 15.985], [10.35, 8.294, 12.933], [8.704, 2.238, 17.231], [5.306, 0.353, 15.816], [2.705, 8.97, 18.605], [1.47, 1.699, 14.534], [7.392, 2.904, 16.415], [5.14, 9.428, 19.423], [5.884, 6.904, 16.002], [9.677, 8.363, 17.568], [1.682, 6.379, 15.237], [8.849, 0.484, 17.378], [5.698, 5.902, 18.964], [0.309, 6.793, 19.636], [0.536, 1.076, 15.638], [6.104, 0.804, 20.827], [5.645, 3.636, 15.779], [9.392, 7.677, 19.189], [1.828, 6.778, 16.843]]}, "structure_after_r2SCAN": {"cell_angstrom": [10.5, 10.5, 30.0], "elements": "O O O O Si O O Si Si Si O O Si O O O O Si Si O O O O O Si Si O Si O O O O O Si Si Si O Si Si Si Si O O O O O O Si O O O O O O O O O O Si Si Si O O Si O O Si O O O Si O O O O O Hf O O Hf O O O O Hf O O O O O O O Hf O Hf O Hf O O Hf O O Hf Hf Hf Hf O Hf Hf O O Hf O O Hf O O O O O O Hf Hf O Hf O O O O O Hf Hf Hf O O Hf O Hf O O Hf O O O O O O O O O O O O O V V V O O O O V O V O O O V O V V O", "tags": "1011010000011000100100010110010101111111100011011001010111101110100100012111122221221221111122111222111211122112121221212111211212122222122112221111111111111111111111111111", "positions_angstrom": [[1.18, 9.371, 12.499], [8.428, 9.501, 7.454], [1.18, 2.678, 9.68], [0.403, 6.573, 12.423], [6.46, 1.243, 5.977], [9.724, 5.448, 10.158], [7.334, 5.438, 5.694], [0.918, 10.482, 6.492], [5.293, 10.36, 8.222], [8.407, 6.592, 6.153], [3.147, 2.494, 6.061], [8.995, 4.853, 12.64], [7.496, 8.132, 11.255], [2.041, 4.934, 6.031], [6.105, 4.55, 7.944], [6.341, 0.931, 7.57], [5.17, 10.354, 9.81], [0.314, 2.493, 8.304], [7.405, 8.448, 8.15], [2.0, 9.846, 10.079], [0.814, 1.424, 7.214], [8.409, 8.034, 5.322], [5.873, 8.886, 7.761], [4.578, 5.332, 10.014], [0.693, 5.272, 6.898], [5.31, 10.351, 11.425], [5.809, 1.372, 11.862], [3.574, 0.929, 6.106], [9.287, 2.164, 8.697], [5.346, 2.78, 9.744], [3.861, 0.274, 7.581], [3.817, 10.066, 12.012], [2.281, 0.068, 5.594], [0.668, 9.345, 9.298], [4.3, 5.361, 13.469], [0.064, 5.004, 12.975], [7.447, 6.488, 11.278], [0.649, 6.266, 9.695], [9.145, 1.198, 9.994], [8.376, 5.13, 11.157], [2.263, 10.293, 11.624], [7.872, 6.982, 7.645], [10.147, 10.115, 5.543], [5.003, 0.852, 5.308], [6.316, 9.099, 11.853], [0.318, 7.857, 9.86], [0.218, 3.897, 7.563], [6.554, 2.359, 10.752], [1.905, 1.358, 11.784], [9.927, 5.966, 6.128], [1.153, 6.205, 8.126], [3.956, 6.604, 12.31], [7.592, 0.254, 5.317], [1.582, 10.119, 16.369], [3.555, 4.084, 8.071], [7.567, 1.192, 10.218], [3.65, 4.304, 12.26], [7.429, 3.784, 10.915], [0.856, 2.469, 11.285], [6.264, 4.364, 6.312], [3.46, 5.526, 11.182], [9.922, 10.304, 9.722], [1.987, 5.792, 10.51], [4.898, 4.13, 8.985], [9.838, 1.876, 11.305], [6.743, 2.852, 5.863], [3.355, 4.049, 6.446], [0.856, 3.822, 12.194], [0.94, 9.397, 7.696], [4.732, 4.597, 5.757], [8.635, 9.6, 5.845], [7.63, 8.549, 9.72], [4.652, 9.142, 22.648], [8.5, 7.344, 20.799], [2.092, 7.73, 14.567], [3.361, 3.87, 20.823], [7.336, 2.31, 20.363], [7.421, 0.395, 24.408], [2.123, 9.14, 22.442], [0.881, 2.142, 24.031], [7.421, 7.398, 24.42], [6.002, 3.91, 20.615], [7.42, 3.89, 24.414], [4.978, 3.896, 24.457], [2.895, 8.591, 16.364], [4.977, 7.39, 24.459], [4.656, 2.144, 22.643], [10.575, 8.882, 19.939], [1.008, 0.634, 19.559], [0.404, 5.171, 14.544], [3.066, 7.426, 20.705], [6.534, 5.071, 16.101], [6.126, 2.142, 24.037], [9.899, 9.141, 22.651], [4.672, 3.891, 19.08], [3.149, 5.295, 14.679], [4.783, 0.612, 19.178], [4.979, 0.394, 24.459], [7.372, 5.65, 22.459], [6.124, 9.142, 24.04], [8.912, 8.528, 12.02], [4.705, 7.374, 16.898], [9.622, -0.014, 19.202], [0.876, 5.642, 24.033], [2.021, 2.209, 20.308], [2.015, 9.199, 20.21], [3.252, 5.491, 18.871], [3.538, 7.392, 22.928], [6.12, 5.643, 24.04], [0.895, 3.75, 20.02], [8.162, 9.036, 18.969], [8.785, 7.394, 22.942], [3.31, 0.286, 20.73], [7.37, 9.144, 22.455], [7.244, 5.6, 20.311], [4.655, 5.644, 22.64], [10.233, 3.896, 24.462], [8.491, 3.957, 20.827], [2.174, 7.395, 24.406], [8.7, 0.561, 20.81], [9.901, 5.646, 22.647], [1.882, 5.424, 20.301], [6.87, 8.984, 20.455], [3.404, 2.176, 18.874], [3.541, 3.893, 22.925], [10.365, 2.314, 16.381], [5.996, 2.232, 18.8], [2.128, 2.145, 22.442], [5.889, 7.199, 20.634], [2.174, 3.889, 24.399], [4.502, 7.196, 19.058], [3.543, 0.392, 22.926], [8.789, 3.894, 22.94], [10.234, 0.394, 24.46], [9.903, 2.146, 22.648], [0.879, 9.14, 24.032], [8.804, 2.201, 18.727], [8.791, 0.393, 22.937], [2.174, 0.39, 24.396], [5.334, 4.119, 14.074], [8.804, 9.063, 15.898], [2.125, 5.649, 22.446], [10.232, 7.39, 24.464], [7.376, 2.148, 22.453], [4.661, 3.538, 16.756], [5.008, 0.254, 17.186], [9.911, 8.035, 14.408], [5.372, 6.527, 14.287], [7.032, 10.027, 15.421], [5.374, 1.687, 14.93], [8.439, 6.11, 18.645], [4.216, 9.488, 15.06], [9.862, 0.021, 14.752], [7.454, 7.546, 15.849], [10.412, 8.191, 12.837], [8.813, 2.009, 17.032], [5.43, 0.089, 15.581], [2.843, 8.724, 18.429], [1.611, 1.48, 14.389], [7.494, 2.632, 16.176], [5.285, 9.106, 19.177], [6.023, 6.645, 15.849], [9.816, 8.114, 17.39], [1.778, 6.194, 15.17], [8.958, 0.248, 17.181], [5.803, 5.59, 18.738], [0.427, 6.503, 19.429], [0.674, 0.848, 15.484], [6.177, 0.48, 20.615], [5.762, 3.368, 15.571], [9.499, 7.367, 18.99], [1.947, 6.624, 16.76]]}, "run_times": ["melt and quench of 2 cells with the learned potential PET-MAD, 64 runs (172 atoms): 2,081 to 5,936 s each on 4 vCPUs (AMD EPYC, Intel Xeon).", "r²SCAN relaxation, 128 runs (172 atoms): 104 to 733 s each on 16 vCPUs (AMD EPYC, Intel Xeon).", "HSE06 single point, 4 runs (172 atoms): 557 to 805 s each on 16 vCPUs (AMD EPYC)."]}